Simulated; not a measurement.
{"formula": "Sr3Si2B6O16", "space_group": "P-1", "property": "Seebeck coefficient against doping and temperature", "of": {"carriers": "electrons"}, "method": {"name": "Boltzmann equation at a constant relaxation time, on r²SCAN's bands with spin–orbit coupling", "program": "The DFT code and BoltzTraP2 26.3.1", "known_error": "In our only tests with gaps over 1 eV in r²SCAN, on three oxides and TiCoSb, whose gaps reach 2.2 eV, it fell short of all 14 measured coefficients, typically by a third."}, "notes": ["BoltzTraP2 interpolated the bands from 144 k-points that symmetry leaves distinct, and misses further points near the edges by about 1 meV.", "Each mass is that of one parabolic band with as many electrons and the same conductivity or Seebeck coefficient.", "The values without an axis are for grains of all orientations side by side. In so low a symmetry the axes are the conductivity's principal ones, which are found anew at each doping and temperature.", "While one sign of carrier conducts, the coefficient depends on how the relaxation time changes with energy, and not on its length. The second set of values has scattering in proportion to the density of states, which in doped crystals missed measurements by more, nearly always falling short, and sometimes had the wrong sign.", "Doping only moves the Fermi level in the static crystal's bands, which is crude at 10²¹ per cm³. Phonon drag and polarons are left out, and whether the crystal can be so doped or so heated isn't calculated.", "The remaining notes are on the crystal's structure and ground state.", "The gap in r²SCAN is typically 20 to 30% too narrow, by our tests."], "structure": {"cell": {"a": 4.943, "b": 7.312, "c": 8.329, "alpha": 76.55, "beta": 77.62, "gamma": 89.26}, "sites": [["Sr", "1a", 0, 0, 0], ["Sr", "2i", 0.0981, 0.5931, 0.7495], ["Si", "2i", 0.2894, 0.1855, 0.5538], ["B", "2i", 0.2775, 0.7434, 0.3068], ["B", "2i", 0.4667, 0.0867, 0.246], ["B", "2i", 0.4659, 0.3121, 0.9624], ["O", "2i", 0.0243, 0.3008, 0.6222], ["O", "2i", 0.1903, 0.3229, 0.9865], ["O", "2i", 0.2757, 0.1775, 0.363], ["O", "2i", 0.2866, 0.9794, 0.6822], ["O", "2i", 0.3332, 0.9352, 0.2039], ["O", "2i", 0.3628, 0.6109, 0.1963], ["O", "2i", 0.403, 0.7723, 0.909], ["O", "2i", 0.4226, 0.7069, 0.4483]], "relaxed_in": "r²SCAN", "starting_structure": "a guess, made by putting other elements into another crystal's structure, and relaxing or resizing it with learned potentials"}, "values": {"net_doping_per_cm3": [1e+18, 1e+19, 1e+20, 1e+21], "seebeck_coefficient_microvolt_per_K": {"300 K": [-412, -221, -73, -36], "600 K": [-503, -307, -131, -63], "900 K": [-566, -369, -187, -87]}, "seebeck_coefficient_with_scattering_by_density_of_states_microvolt_per_K": {"300 K": [-362, -176, -45, 91], "600 K": [-451, -256, -85, 62], "900 K": [-503, -306, -121, 34]}, "seebeck_coefficient_by_axis_microvolt_per_K": {"best conducting": {"300 K": [-414, -222, -74, -73], "600 K": [-504, -308, -130, -106], "900 K": [-562, -366, -186, -126]}, "second": {"300 K": [-412, -220, -72, -3], "600 K": [-505, -309, -137, -24], "900 K": [-579, -382, -201, -53]}, "third": {"300 K": [-412, -220, -71, -2], "600 K": [-500, -305, -127, -19], "900 K": [-555, -358, -171, -43]}}, "conductivity_over_relaxation_time_1e18_per_ohm_m_s": {"300 K": [0.052, 0.51, 4.9, 23], "600 K": [0.049, 0.49, 4.6, 22], "900 K": [0.042, 0.42, 3.8, 20]}, "conductivity_over_relaxation_time_by_axis_1e18_per_ohm_m_s": {"best conducting": {"300 K": [0.058, 0.57, 5.6, 33], "600 K": [0.055, 0.55, 5.2, 32], "900 K": [0.048, 0.47, 4.3, 29]}, "second": {"300 K": [0.05, 0.5, 4.7, 21], "600 K": [0.047, 0.47, 4.4, 19], "900 K": [0.042, 0.42, 3.9, 17]}, "third": {"300 K": [0.047, 0.47, 4.4, 16], "600 K": [0.045, 0.44, 4.1, 15], "900 K": [0.037, 0.37, 3.3, 13]}}, "fermi_level_above_the_conduction_band_bottom_eV": {"300 K": [-0.06, 0.01, 0.14, 0.43], "600 K": [-0.17, -0.05, 0.12, 0.4], "900 K": [-0.32, -0.14, 0.07, 0.36]}, "conductivity_mass_in_electron_masses": {"300 K": [0.55, 0.55, 0.58, 1.2], "600 K": [0.57, 0.58, 0.62, 1.3], "900 K": [0.66, 0.67, 0.73, 1.4]}, "seebeck_mass_in_electron_masses": {"300 K": [0.53, 0.53, 0.54, 1.2], "600 K": [0.54, 0.54, 0.55, 1.1], "900 K": [0.58, 0.59, 0.62, 1.0]}, "highest_power_factor_over_relaxation_time_1e10_W_per_m_K2_s": {"300 K": 3.0, "600 K": 8.6, "900 K": 15}, "doping_at_that_power_factor_per_cm3": {"300 K": 4e+19, "600 K": 1e+21, "900 K": 1e+21}, "seebeck_coefficient_at_that_power_factor_microvolt_per_K": {"300 K": -130, "600 K": -63, "900 K": -87}, "with_a_coefficient_of_at_least_100_microvolt_per_K": {"highest_power_factor_over_relaxation_time_1e10_W_per_m_K2_s": {"600 K": 7.9, "900 K": 15}, "doping_at_that_power_factor_per_cm3": {"600 K": 9e+19, "900 K": 6e+20}, "seebeck_coefficient_at_that_power_factor_microvolt_per_K": {"600 K": -141, "900 K": -101}}, "gap_of_these_bands_eV": 6.52}, "ground_state": {"method": "r²SCAN", "program": "dft", "energy_above_hull_meV_per_atom": 0, "magnetic_order": "none"}, "notes_on_the_results": {"notes": ["The bands have a gap of 6.52 eV, against a gap of 6.52 eV without spin–orbit coupling.", "Within 0.3 eV of their bottom, the conduction bands have minima at Γ (one valley).", "The highest power factor is sought among the dopings of 10¹⁷ to 10²¹ per cm³ that give the coefficient the carriers' own sign, and leave the Fermi level within 0.5 eV of the gap. At 600 and 900 K it is still rising at one of those limits. At 600 and 900 K its coefficient is under 100 μV/K in size, so the carriers' own conduction of heat would leave a poor thermoelectric."]}, "run_times": {"this_property": ["r²SCAN+SOC single point with band energies, 3 runs (27 atoms, 40 k-points): from 26 s (bands at 20 k-points) to 56 s (bands at 90 k-points) on 16 vCPUs (AMD EPYC), summing to 2.2 min.", "BoltzTraP2, band interpolation and Boltzmann transport (27 atoms, 14 bands, 144 irreducible k-points): 6 s on 4 vCPUs (Intel Xeon).", "BoltzTraP2, band interpolation and search for valleys (27 atoms, 14 bands, 144 irreducible k-points): 3 s on 4 vCPUs (Intel Xeon).", "Together these used 35 vCPU-minutes."]}}